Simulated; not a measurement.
{"material": "Ni(001) on BN(0001) (layered boron nitride structure)", "family": "metal films on covalent crystals", "design": {"metal": "Ni(001)", "substrate": "hBN(0001)"}, "interface": "Ni(001) on BN(0001) (layered boron nitride structure)", "metal_structure": "fcc", "model": "A clean film on a clean face, at 0 K. It is strained to a common cell with at least six of its atoms to a layer, and never to a smaller one or a multiple of that, even where the two lattices match, so it usually meets the face at many different sites. The work of adhesion is the work to part them, or twice the metal's surface energy if that is less. The contact angle follows from it by the Young–Dupré equation.", "method": "r²SCAN+rVV10 with PAW at 450 eV, in the DFT code. The learned potential PET-MAD searched for the face's reconstruction and the film's placing, and DFT relaxed the lowest that it found, with the ceramic's lower half held and the film's outer layers rigid. There is no dipole correction. Each material's crystal and surface energy, and an insulator's band edges, were calculated once beforehand, and aren't among this design's timed runs.", "check_against_measurements": {"summary": "This method failed its check. The work of adhesion was compared with published wetting, mostly read at second hand. Nearly all is of liquid drops, whose works were divided by 0.78, the median ratio of the liquids' measured tensions to the calculated surface energies. On 27 pairs, changes were 0.65 J/m² off, where 0.45 was allowed and predicting none gives 0.61, and the values were 0.7 J/m² too high on average, perhaps because the measured faces were oxidised. Changes of metal on one crystal were 0.44 off, against 0.70, and changes of crystal 0.92, against 0.36. The angle was not scored, and the height and the barrier are unchecked. Only six of the listed crystals were compared, and no film of Sb, Bi or a compound.", "properties": {}}, "warnings": ["The pair was screened for reactions by a potential with no spin, which can miss this metal's."], "work_of_adhesion_J_per_m2": 0.47, "work_to_part_J_per_m2": 0.47, "work_to_part_before_sides_relax_J_per_m2": 0.71, "work_to_part_by_PET_MAD_J_per_m2": 0.17, "given_back_as_sides_relax_J_per_m2": {"film": 0.11, "ceramic": 0.13}, "contact_angle_degrees": 147, "metal_surface_energy_J_per_m2": 2.91, "ceramic_surface_energy_mean_of_both_faces_J_per_m2": 0.2, "first_layer_above_highest_ceramic_atom_angstrom": 2.29, "first_layer_to_nearest_ceramic_atom": {"Ni–B": {"least_angstrom": 2.36, "mean_angstrom": 2.83, "film_atoms": 11, "film_atoms_near_the_least": 2, "near_means_within_angstrom": 0.35}, "Ni–N": {"least_angstrom": 2.23, "mean_angstrom": 2.79, "film_atoms": 11, "film_atoms_near_the_least": 4, "near_means_within_angstrom": 0.35}}, "in_the_top_angstrom_of_a_cell_of_the_bare_face": "1 N and 1 B", "area_angstrom2": 65.0, "film_principal_strains": [0.0202, -0.0362], "angle_as_laid_between_film_shortest_in_plane_bond_and_face_shortest_repeat_degrees": 13.9, "k_mesh": [4, 3, 1], "electron_barrier_with_HSE06_edges_eV": 2.76, "ceramic_HSE06_gap_on_its_mesh_eV": 5.73, "barrier_range_over_the_middle_atoms_eV": 0.19, "barrier_definition": "The bulk's HSE06 conduction edge, lined up on the electrostatic potential at the slab's middle atoms, less the slab's r²SCAN+rVV10 Fermi level. The range is the span of those atoms' line-ups. That span is between single sites of a thin, relaxed slab, and isn't the mean's error. In 173 test designs the innermost atoms alone moved the mean by at most about 0.25 eV.", "bulk_HSE06_and_r2SCAN_edges_seconds_on_16_CPUs": 17, "structure_relaxed_by_PET_MAD": {"cell_angstrom": [[-7.502, 0.0, 0.0], [2.501, -8.662, 0.0], [0.0, 0.0, 29.101]], "elements": ["B", "B", "B", "B", "B", "B", "B", "B", "B", "B", "B", "B", "N", "N", "N", "N", "N", "N", "N", "N", "N", "N", "N", "N", "B", "B", "B", "B", "B", "B", "B", "B", "B", "B", "B", "B", "N", "N", "N", "N", "N", "N", "N", "N", "N", "N", "N", "N", "B", "B", "B", "B", "B", "B", "B", "B", "B", "B", "B", "B", "N", "N", "N", "N", "N", "N", "N", "N", "N", "N", "N", "N", "B", "B", "B", "B", "B", "B", "B", "B", "B", "B", "B", "B", "N", "N", "N", "N", "N", "N", "N", "N", "N", "N", "N", "N", "Ni", "Ni", "Ni", "Ni", "Ni", "Ni", "Ni", "Ni", "Ni", "Ni", "Ni", "Ni", "Ni", "Ni", "Ni", "Ni", "Ni", "Ni", "Ni", "Ni", "Ni", "Ni", "Ni", "Ni", "Ni", "Ni", "Ni", "Ni", "Ni", "Ni", "Ni", "Ni", "Ni", "Ni", "Ni", "Ni", "Ni", "Ni", "Ni", "Ni", "Ni", "Ni", "Ni", "Ni"], "positions_angstrom": [[-2.49, -5.77, 5.502], [-3.741, -3.605, 5.502], [-4.991, -1.439, 5.502], [0.01, -5.77, 5.502], [-1.24, -3.605, 5.502], [-2.49, -1.439, 5.502], [-1.24, -7.936, 5.502], [-4.991, -5.77, 5.502], [-6.241, -3.605, 5.502], [0.01, -1.439, 5.502], [1.26, -7.936, 5.502], [-3.741, -7.936, 5.502], [-3.74, -5.048, 5.5], [-4.991, -2.883, 5.5], [-6.241, -0.718, 5.5], [-1.24, -5.048, 5.5], [-2.49, -2.883, 5.5], [-3.741, -0.718, 5.5], [-2.49, -7.214, 5.5], [1.26, -5.048, 5.5], [0.01, -2.883, 5.5], [-1.24, -0.718, 5.5], [0.01, -7.214, 5.5], [-4.991, -7.214, 5.5], [-3.751, -5.053, 8.813], [-5.001, -2.887, 8.813], [-6.251, -0.722, 8.813], [-1.25, -5.053, 8.813], [-2.5, -2.887, 8.813], [-3.751, -0.722, 8.813], [-2.5, -7.218, 8.813], [1.25, -5.053, 8.813], [0.0, -2.887, 8.813], [-1.25, -0.722, 8.813], [0.0, -7.218, 8.813], [-5.001, -7.218, 8.813], [-2.5, -5.775, 8.813], [-3.751, -3.609, 8.813], [-5.001, -1.444, 8.813], [0.0, -5.775, 8.813], [-1.25, -3.609, 8.813], [-2.5, -1.444, 8.813], [-1.25, -7.94, 8.813], [-5.001, -5.775, 8.813], [-6.251, -3.609, 8.813], [0.0, -1.444, 8.813], [1.25, -7.94, 8.813], [-3.751, -7.94, 8.813], [-2.522, -5.751, 12.388], [-3.773, -3.585, 12.384], [-5.023, -1.419, 12.358], [-0.022, -5.751, 12.39], [-1.272, -3.585, 12.379], [-2.522, -1.419, 12.359], [-1.272, -7.916, 12.363], [-5.023, -5.751, 12.395], [-6.273, -3.585, 12.382], [-0.022, -1.419, 12.356], [1.228, -7.916, 12.366], [-3.773, -7.916, 12.363], [-3.773, -5.029, 12.4], [-5.023, -2.863, 12.374], [-6.274, -0.698, 12.35], [-1.272, -5.029, 12.392], [-2.523, -2.863, 12.372], [-3.773, -0.698, 12.353], [-2.523, -7.194, 12.367], [1.228, -5.029, 12.4], [-0.022, -2.863, 12.367], [-1.273, -0.698, 12.352], [-0.022, -7.194, 12.372], [-5.023, -7.194, 12.376], [-3.799, -4.979, 16.411], [-5.055, -2.775, 16.17], [-6.294, -0.646, 15.878], [-1.3, -4.956, 16.364], [-2.545, -2.806, 16.061], [-3.792, -0.645, 15.94], [-2.538, -7.165, 16.12], [1.205, -4.962, 16.408], [-0.062, -2.795, 16.031], [-1.287, -0.668, 15.992], [-0.054, -7.17, 16.319], [-5.024, -7.17, 16.236], [-2.544, -5.725, 16.327], [-3.802, -3.519, 16.238], [-5.043, -1.362, 15.865], [-0.043, -5.696, 16.334], [-1.308, -3.536, 16.027], [-2.546, -1.375, 15.908], [-1.28, -7.864, 15.976], [-5.046, -5.708, 16.27], [-6.313, -3.499, 16.213], [-0.046, -1.371, 15.801], [1.221, -7.898, 16.212], [-3.788, -7.869, 15.936], [-0.467, -7.483, 18.507], [-3.567, -1.1, 18.487], [-1.279, -1.892, 18.47], [-1.905, -4.238, 18.491], [-2.66, -6.576, 18.342], [-3.389, -9.035, 18.391], [-4.119, -3.431, 18.282], [-4.94, -5.791, 18.276], [1.782, -8.17, 18.259], [-6.51, -2.851, 18.243], [0.221, -5.216, 18.336], [1.086, -6.632, 20.122], [0.415, -8.988, 20.154], [0.184, -1.116, 20.1], [-0.454, -3.486, 20.13], [-1.211, -5.856, 20.165], [-1.942, -8.225, 20.14], [-2.784, -2.701, 20.155], [-3.488, -5.06, 20.112], [-4.183, -7.412, 20.048], [-5.09, -1.965, 20.077], [-5.73, -4.302, 20.072], [-0.405, -7.429, 21.868], [-3.587, -1.129, 21.868], [-1.314, -1.917, 21.868], [-1.996, -4.279, 21.868], [-2.678, -6.642, 21.868], [-3.36, -9.004, 21.868], [-4.269, -3.492, 21.868], [-4.951, -5.854, 21.868], [1.868, -8.217, 21.868], [-6.542, -2.704, 21.868], [0.277, -5.067, 21.868], [1.073, -6.642, 23.601], [0.391, -9.004, 23.601], [0.164, -1.129, 23.601], [-0.518, -3.492, 23.601], [-1.2, -5.854, 23.601], [-1.882, -8.216, 23.601], [-2.792, -2.704, 23.601], [-3.474, -5.067, 23.601], [-4.156, -7.429, 23.601], [-5.065, -1.917, 23.601], [-5.747, -4.279, 23.601]]}, "structure_relaxed_by_DFT": {"cell_angstrom": [[-7.502, 0.0, 0.0], [2.501, -8.662, 0.0], [0.0, 0.0, 29.101]], "elements": ["B", "B", "B", "B", "B", "B", "B", "B", "B", "B", "B", "B", "N", "N", "N", "N", "N", "N", "N", "N", "N", "N", "N", "N", "B", "B", "B", "B", "B", "B", "B", "B", "B", "B", "B", "B", "N", "N", "N", "N", "N", "N", "N", "N", "N", "N", "N", "N", "B", "B", "B", "B", "B", "B", "B", "B", "B", "B", "B", "B", "N", "N", "N", "N", "N", "N", "N", "N", "N", "N", "N", "N", "B", "B", "B", "B", "B", "B", "B", "B", "B", "B", "B", "B", "N", "N", "N", "N", "N", "N", "N", "N", "N", "N", "N", "N", "Ni", "Ni", "Ni", "Ni", "Ni", "Ni", "Ni", "Ni", "Ni", "Ni", "Ni", "Ni", "Ni", "Ni", "Ni", "Ni", "Ni", "Ni", "Ni", "Ni", "Ni", "Ni", "Ni", "Ni", "Ni", "Ni", "Ni", "Ni", "Ni", "Ni", "Ni", "Ni", "Ni", "Ni", "Ni", "Ni", "Ni", "Ni", "Ni", "Ni", "Ni", "Ni", "Ni", "Ni"], "positions_angstrom": [[-2.49, -5.77, 5.502], [-3.741, -3.605, 5.502], [-4.991, -1.439, 5.502], [0.01, -5.77, 5.502], [-1.24, -3.605, 5.502], [-2.49, -1.439, 5.502], [-1.24, -7.936, 5.502], [-4.991, -5.77, 5.502], [-6.241, -3.605, 5.502], [0.01, -1.439, 5.502], [1.26, -7.936, 5.502], [-3.741, -7.936, 5.502], [-3.74, -5.048, 5.5], [-4.991, -2.883, 5.5], [-6.241, -0.718, 5.5], [-1.24, -5.048, 5.5], [-2.49, -2.883, 5.5], [-3.741, -0.718, 5.5], [-2.49, -7.214, 5.5], [1.26, -5.048, 5.5], [0.01, -2.883, 5.5], [-1.24, -0.718, 5.5], [0.01, -7.214, 5.5], [-4.991, -7.214, 5.5], [-3.751, -5.053, 8.813], [-5.001, -2.887, 8.813], [-6.251, -0.722, 8.813], [-1.25, -5.053, 8.813], [-2.5, -2.887, 8.813], [-3.751, -0.722, 8.813], [-2.5, -7.218, 8.813], [1.25, -5.053, 8.813], [0.0, -2.887, 8.813], [-1.25, -0.722, 8.813], [0.0, -7.218, 8.813], [-5.001, -7.218, 8.813], [-2.5, -5.775, 8.813], [-3.751, -3.609, 8.813], [-5.001, -1.444, 8.813], [0.0, -5.775, 8.813], [-1.25, -3.609, 8.813], [-2.5, -1.444, 8.813], [-1.25, -7.94, 8.813], [-5.001, -5.775, 8.813], [-6.251, -3.609, 8.813], [0.0, -1.444, 8.813], [1.25, -7.94, 8.813], [-3.751, -7.94, 8.813], [-2.524, -5.722, 12.105], [-3.775, -3.556, 12.116], [-5.025, -1.39, 12.089], [-0.024, -5.722, 12.107], [-1.274, -3.556, 12.117], [-2.525, -1.39, 12.087], [-1.274, -7.886, 12.076], [-5.025, -5.722, 12.106], [-6.276, -3.556, 12.121], [-0.024, -1.39, 12.089], [1.226, -7.886, 12.076], [-3.775, -7.886, 12.076], [-3.775, -5.0, 12.12], [-5.025, -2.834, 12.118], [-6.275, -0.668, 12.078], [-1.274, -5.0, 12.121], [-2.525, -2.834, 12.112], [-3.775, -0.668, 12.078], [-2.524, -7.165, 12.08], [1.226, -5.0, 12.131], [-0.024, -2.834, 12.115], [-1.274, -0.668, 12.077], [-0.024, -7.165, 12.083], [-5.025, -7.165, 12.081], [-3.794, -4.849, 15.611], [-5.06, -2.652, 15.529], [-6.31, -0.509, 15.241], [-1.313, -4.835, 15.554], [-2.557, -2.671, 15.397], [-3.806, -0.509, 15.258], [-2.554, -7.012, 15.339], [1.196, -4.838, 15.805], [-0.068, -2.661, 15.438], [-1.307, -0.515, 15.238], [-0.055, -7.022, 15.47], [-5.05, -7.028, 15.455], [-2.554, -5.568, 15.435], [-3.812, -3.395, 15.573], [-5.058, -1.232, 15.269], [-0.058, -5.569, 15.679], [-1.312, -3.398, 15.407], [-2.56, -1.238, 15.238], [-1.3, -7.724, 15.273], [-5.044, -5.587, 15.707], [-6.318, -3.372, 15.661], [-0.058, -1.234, 15.214], [1.196, -7.732, 15.324], [-3.804, -7.727, 15.245], [-0.396, -7.591, 18.192], [-3.539, -1.214, 18.201], [-1.284, -2.031, 18.18], [-1.957, -4.398, 18.206], [-2.643, -6.76, 18.181], [-3.327, -9.121, 18.161], [-4.146, -3.515, 18.02], [-4.907, -5.911, 17.91], [1.896, -8.321, 18.155], [-6.504, -2.86, 17.964], [0.217, -5.305, 17.903], [1.116, -6.714, 19.78], [0.443, -9.11, 19.858], [0.215, -1.267, 19.812], [-0.449, -3.619, 19.799], [-1.156, -5.963, 19.84], [-1.873, -8.337, 19.86], [-2.76, -2.823, 19.851], [-3.477, -5.177, 19.804], [-4.148, -7.523, 19.812], [-5.047, -2.073, 19.798], [-5.722, -4.405, 19.731], [-0.373, -7.544, 21.592], [-3.556, -1.244, 21.592], [-1.283, -2.032, 21.592], [-1.965, -4.394, 21.592], [-2.647, -6.756, 21.592], [-3.329, -9.119, 21.592], [-4.238, -3.607, 21.592], [-4.92, -5.969, 21.592], [1.9, -8.331, 21.592], [-6.511, -2.819, 21.592], [0.308, -5.182, 21.592], [1.104, -6.756, 23.325], [0.422, -9.119, 23.325], [0.195, -1.244, 23.325], [-0.487, -3.607, 23.325], [-1.169, -5.969, 23.325], [-1.851, -8.331, 23.325], [-2.76, -2.819, 23.325], [-3.442, -5.182, 23.325], [-4.124, -7.544, 23.325], [-5.033, -2.032, 23.325], [-5.715, -4.394, 23.325]]}, "notes_on_the_results": {"warnings": ["The ceramic's top, from which the height is taken, is at its highest B, and 0.41 Å above the bare face's. Of the atoms in its outer 1 Å, 4 of 12 B have risen by 0.14 to 0.42 Å, 4 of 12 N have risen by 0.18 to 0.32 Å, 3 of 12 B have sunk by 0.13 to 0.15 Å and 5 of 12 N have sunk by 0.12 to 0.18 Å. The rest have kept their heights within 0.1 Å.", "The ceramic itself would cleave for less than the work of adhesion, at 0.40 J/m²."]}, "run_times": ["search of a film's placings with PET-MAD (140 atoms): 96 s on 16 vCPUs (Intel Xeon).", "r²SCAN+rVV10 relaxation of a slab (140 atoms): 1,966 s on 60 vCPUs (Intel Xeon).", "r²SCAN+rVV10 relaxation of a slab, 4 runs (44 to 96 atoms): 57 to 630 s each on 16 vCPUs (AMD EPYC, Intel Xeon).", "r²SCAN+rVV10 levels of a slab (140 atoms): 97 s on 60 vCPUs (AMD EPYC)."]}